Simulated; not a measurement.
{"formula": "SrCa2BiN", "space_group": "P4/mmm", "property": "point defect", "of": {"defect": "La on Ca's site"}, "method": {"name": "r²SCAN+rVV10 supercell at one k-point, searched from several starting structures in PBEsol, corrected for its size, and set against HSE06's band edges", "program": "VASP 6.6.1, with our DFT code for the band edges and the permittivity, and pydefect 0.10.1 for the correction"}, "notes": ["Charges from +1 to −1 were calculated, in a supercell of 50 atoms whose images lie 11.1 Å apart. There, at one mean-value k-point, away from Γ, VASP relaxed seven defect structures with PBEsol, and then, with r²SCAN+rVV10, the best at each charge that the defect held. A relaxation stops, often at its first step in the second functional, once it is predicted to gain under 4 meV more in the first or 8 meV in the second, and that gain is counted. One that runs out of steps may have up to 50 meV left. The size correction (after Kumagai and Oba) uses a static permittivity of 24 to 31 by axis, from our DFT code's perturbation theory with r²SCAN. That functional gives this crystal a direct gap of only 0.51 eV, so the permittivity is a rough one, from a coarse k-mesh that avoids the points of high symmetry.", "Only the nearest neighbours are listed, so longer bonds may be left out.", "The remaining notes are on the crystal's structure and ground state.", "The ground state's two gaps alone don't show whether spin–orbit coupling has inverted the bands.", "Without spin–orbit coupling, the gap in r²SCAN+rVV10 of a compound of Pb, Bi or Po can be far wider than the real one, as it is in PbTe and Bi₂Te₃.", "With spin–orbit coupling a gap in r²SCAN+rVV10 is usually too narrow, unless the bands are inverted, so it needn't be nearer the real one than the gap without."], "caution": "Some of these results are doubtful; see the notes after them.", "values": {"host_band_gap_eV": 0.83, "stable_charges": [1, 0], "transition_levels": [{"charges": "+1/0", "above_valence_band_eV": 0.82, "below_conduction_band_eV": 0.01, "kind": "shallow donor"}], "formation_energy_with_fermi_level_at_valence_band_top_eV": {"+1": -0.58, "0": 0.24}, "formation_energy_with_fermi_level_in_mid_gap_eV": -0.17, "growth_for_these_energies": {"favours_the_defect": "most", "chemical_potentials_from_elements_at_0_K_eV": {"La": -0.56, "Ca": -0.24}, "in_equilibrium_with": ["the phases into which the crystal would decompose, in its place", "elemental Sr", "solid Ca₃BiN from the Materials Project", "solid Sr₃BiN from the Materials Project", "solid Sr₅Bi₃ from the Materials Project", "solid LaN from our own calculations"]}}, "structure": {"cell": {"a": 4.905, "c": 5.155}, "sites": [["Sr", "1a", 0, 0, 0], ["Ca", "2e", 0, 0.5, 0.5], ["Bi", "1c", 0.5, 0.5, 0], ["N", "1b", 0, 0, 0.5]], "relaxed_in": "r²SCAN+rVV10", "starting_structure": "a calculated one from the Alexandria database"}, "ground_state": {"method": "r²SCAN+rVV10", "program": "our DFT code", "energy_above_hull_meV_per_atom": 20, "magnetic_order": "none"}, "notes_on_the_results": {"notes": ["Aligned by the mean electrostatic potential, HSE06's valence-band top lies 0.32 eV below r²SCAN+rVV10's, and its conduction-band bottom 0.06 eV above r²SCAN+rVV10's, whose gap is 0.45 eV with the supercell's settings. These values leave out spin–orbit coupling, which narrows the ground state's gap by 0.30 eV. Unless it is said below, a deep level stays put while those edges move, so its depth changes by that edge's shift.", "The level (+1/0) is shallow: no deeper state of its electron was found by a search that began in PBEsol, and a hydrogen-like model with a calculated band mass of 0.23 free-electron masses binds it by under 0.01 eV.", "At a charge of +1, it has 2 N at 2.40 Å, where Ca had 2 N at 2.45 Å.", "These energies put the crystal 20 meV per atom above its competing phases of other formulas, which is within the functional's error, so it is taken as level with them, which narrows the chemical potentials' range or fixes them.", "Where La has a partly filled d or f shell, its levels are less sure, since r²SCAN misplaces such a shell. At a charge of −1 the extra electrons spread widely from each of the search's usual starting structures that settled in PBEsol, whose conduction band lies too low. So two distorted starting structures were relaxed again at a k-point where that band lies 0.52 eV higher. None gave a settled structure with those electrons localised in the gap. A DX centre isn't ruled out.", "N₂ is taken as no richer than at 1000 K and 1 bar, and all else is at 0 K. With the Fermi level less than 0.58 eV above the valence-band top its energy is below zero, so it would form until it had pushed the Fermi level back."], "on_the_method": {"known_error": "Twenty donors' levels were 0.15 eV from measured ones on average, but the seven deeper than 0.1 eV were 0.4 off and the worst 1.4; formation energies were 0.5 eV off for Schottky and Frenkel pairs, nearly all in halides, and a like calculation of neutral oxygen vacancies was 0.8 eV off."}}, "run_times": {"this_property": ["Our DFT code, r²SCAN single point, 2 runs (5 atoms): 6 s (5×5×5 k-mesh) and 8 s (320 k-points) on 4 vCPUs (AMD EPYC).", "Our DFT code, r²SCAN single point with band energies, 2 runs (5 atoms, 192 k-points): 6 s (bands at 3 k-points) and 10 s (bands at 113 k-points) on 4 vCPUs (AMD EPYC).", "Our DFT code, HSE06 single point (5 atoms, 128 k-points): 16 s on 16 vCPUs (Intel Xeon).", "Our DFT code, r²SCAN single point with band energies (5 atoms, 216 k-points, bands at 4 k-points): 5 s on 4 vCPUs (Intel Xeon).", "Our DFT code, r²SCAN DFPT permittivity and Born charges with their ground state (5 atoms, 5×5×5 k-mesh): 3.0 min on 4 vCPUs (Intel Xeon).", "Our DFT code, r²SCAN DFPT Γ-point phonons with their ground state (5 atoms, 5×5×5 k-mesh): 9.0 min on 4 vCPUs (Intel Xeon).", "pydefect, finite-size charge corrections, 6 runs: 2 to 3 s each on 4 vCPUs (AMD EPYC), summing to 16 s.", "Its runs, timed or not, include those on the perfect crystal, and any on an element, but not those behind its hull of competing phases."]}}